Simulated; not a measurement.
{"series": "Ca through openings in monolayer 1H-TaS₂", "what_changes": "the opening", "about": "These values are gathered from the members' own records, and the series may have further members that aren't given here. A pair of members is compared in the methods that have both. The methods disagree on it if two put it in opposite orders, each by more than any stated margin, and it's otherwise too close to tell if one is within that margin. Signs are counted likewise. A percentage is null where the mean size is within the margin. Agreement between methods doesn't show that they're right.", "quantities": [{"quantity": "the barrier for one neutral atom to pass through, from where it lands on the upper face (0 where it falls into the opening; a low one can hide a deep trap, as it leaves out the energy to get away), in eV", "methods_and_checks": ["Plane-wave PAW DFT in our DFT code, on a neutral, free-standing sheet. r²SCAN+rVV10 (in TaS₂ and NbS₂, rev-vdW-DF2) relaxed the minima and paths, which the learned potential PET-MAD-S 1.6 proposed, and the other functionals are single points at its structures. The barriers are unchecked, as we found no measured one for a metal's passage through a known opening. Against related measurements, mostly on supported sheets or bulk crystals, r²SCAN+rVV10 missed two of our marks. Taking a top under the free atom's energy plus 0.3 eV as passable, it gave 4 of 5 reported outcomes (3 of them inferred with DFT's help), but not the only one that was blocked, Au at bilayer silica. For K on graphene it gave a binding 46% (0.46 eV) stronger, and a height just over 7% lower, than those on graphite, against marks of 25% and 7%. It met our marks on 6 bond lengths in graphene's holes (1.2% off on average; 4 are EXAFS fits of N-doped carbon powders) and on adatoms' sites and magnetism (5 of 6 right, but not Co's site). The search can miss a lower path or minimum. A second one, with other random starts and twice the effort, moved 5 of 58 random cases' barriers by over 0.1 eV: one down by 0.4 eV (53%), and four up by 8 to 14%. Another learned potential led DFT to a barrier over 0.1 eV lower in 2 of 27 (by 4 to 5%), and to such a deeper minimum in 1 of 28 (by 7% of its binding). Cells about twice as large moved 10 barriers by 0.05 eV on average (1.5% of their mean, but 45% of the smallest), and their binding energies by up to 7%, though the cases that depend most on the k-mesh weren't among them. In 4 cases VASP, on the same structures, differed by up to 0.02 eV in the barrier (at most 8%) and up to 0.13 eV in the binding energy (29% of that one)."], "members": [{"member": "O in place of one S of the upper face", "rev-vdW-DF2": 5.37, "r²SCAN+rVV10": 5.66, "RPBE": 5.18}, {"member": "no defect", "rev-vdW-DF2": 5.25, "r²SCAN+rVV10": 5.49, "RPBE": 5.23}, {"member": "one S vacancy in the upper face", "rev-vdW-DF2": 4.27, "r²SCAN+rVV10": 4.48, "RPBE": 4.15}, {"member": "one Ta vacancy", "note": "A trap lies on the path, out of which the atom has to climb about 1.1 eV in rev-vdW-DF2, more than the barrier from above. In rev-vdW-DF2 the opening holds the atom 1.1 eV more tightly than the perfect sheet does, so getting away costs more than passing.", "rev-vdW-DF2": 0.45, "RPBE": 0.47}, {"member": "two S vacancies, one in each face and as close as they can be", "note": "A trap lies on the path, out of which the atom has to climb about 3.6 eV in rev-vdW-DF2, more than the barrier from above.", "rev-vdW-DF2": 3.12, "r²SCAN+rVV10": 3.28, "RPBE": 3.19}]}, {"quantity": "the atom's binding energy in the deepest minimum that was found at the opening with the sheet's atoms in their places, from the free atom (positive where it binds), in eV", "methods_and_checks": ["Plane-wave PAW DFT in our DFT code, on a neutral, free-standing sheet. r²SCAN+rVV10 (in TaS₂ and NbS₂, rev-vdW-DF2) relaxed the minima and paths, which the learned potential PET-MAD-S 1.6 proposed, and the other functionals are single points at its structures. The barriers are unchecked, as we found no measured one for a metal's passage through a known opening. Against related measurements, mostly on supported sheets or bulk crystals, r²SCAN+rVV10 missed two of our marks. Taking a top under the free atom's energy plus 0.3 eV as passable, it gave 4 of 5 reported outcomes (3 of them inferred with DFT's help), but not the only one that was blocked, Au at bilayer silica. For K on graphene it gave a binding 46% (0.46 eV) stronger, and a height just over 7% lower, than those on graphite, against marks of 25% and 7%. It met our marks on 6 bond lengths in graphene's holes (1.2% off on average; 4 are EXAFS fits of N-doped carbon powders) and on adatoms' sites and magnetism (5 of 6 right, but not Co's site). The search can miss a lower path or minimum. A second one, with other random starts and twice the effort, moved 5 of 58 random cases' barriers by over 0.1 eV: one down by 0.4 eV (53%), and four up by 8 to 14%. Another learned potential led DFT to a barrier over 0.1 eV lower in 2 of 27 (by 4 to 5%), and to such a deeper minimum in 1 of 28 (by 7% of its binding). Cells about twice as large moved 10 barriers by 0.05 eV on average (1.5% of their mean, but 45% of the smallest), and their binding energies by up to 7%, though the cases that depend most on the k-mesh weren't among them. In 4 cases VASP, on the same structures, differed by up to 0.02 eV in the barrier (at most 8%) and up to 0.13 eV in the binding energy (29% of that one)."], "members": [{"member": "O in place of one S of the upper face", "rev-vdW-DF2": 5.3, "r²SCAN+rVV10": 5.69, "RPBE": 4.66}, {"member": "no defect", "rev-vdW-DF2": 4.81, "r²SCAN+rVV10": 4.99, "RPBE": 4.18}, {"member": "one S vacancy in the upper face", "note": "In rev-vdW-DF2 a minimum away from the opening lies 0.25 eV deeper.", "rev-vdW-DF2": 4.06, "r²SCAN+rVV10": 4.54, "RPBE": 3.5}, {"member": "one Ta vacancy", "rev-vdW-DF2": 5.88, "r²SCAN+rVV10": 6.54, "RPBE": 5.25}, {"member": "two S vacancies, one in each face and as close as they can be", "note": "In rev-vdW-DF2 a minimum with an atom of the sheet out of its place lies 0.42 eV deeper.", "rev-vdW-DF2": 4.36, "r²SCAN+rVV10": 4.85, "RPBE": 3.84}], "agreement": {"margin": 0.1, "all methods": {"on_each_member's_sign": {"agree": 5, "disagree": 0}, "on_each_pair's_order": {"agree": 10, "disagree": 0}}, "r²SCAN+rVV10 against rev-vdW-DF2": {"on_each_member's_sign": {"agree": 5, "disagree": 0}, "on_each_pair's_order": {"agree": 10, "disagree": 0}, "mean_difference": 0.44, "mean_absolute_difference_as_percent_of_the_mean_size": 9.0, "mean_absolute_difference_in_changes_between_members_as_percent_of_their_mean_size": 23.1}, "RPBE against rev-vdW-DF2": {"on_each_member's_sign": {"agree": 5, "disagree": 0}, "on_each_pair's_order": {"agree": 10, "disagree": 0}, "mean_difference": -0.596, "mean_absolute_difference_as_percent_of_the_mean_size": 12.2, "mean_absolute_difference_in_changes_between_members_as_percent_of_their_mean_size": 6.8}}}]}